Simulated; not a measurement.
{"formula": "K6Na3GaSb4", "space_group": "P6_3/mmc", "property": "point defect", "of": {"defect": "Mg on Na's site"}, "method": {"name": "r²SCAN+rVV10 supercell at one k-point, searched from several starting structures in PBEsol, corrected for its size, and set against HSE06's band edges", "program": "VASP 6.6.1, with our DFT code for the band edges and the permittivity, and pydefect 0.10.1 for the correction"}, "notes": ["Charges from +1 to −1 were calculated, in a supercell of 56 atoms whose images lie 10.1 Å apart. There, at one mean-value k-point, away from Γ, VASP relaxed eleven defect structures with PBEsol, and then, with r²SCAN+rVV10, the best at each charge that the defect held. A relaxation stops, often at its first step in the second functional, once it is predicted to gain under 4 meV more in the first or 8 meV in the second, and that gain is counted. One that runs out of steps may have up to 50 meV left. The size correction (after Kumagai and Oba) uses a static permittivity of 9.8 to 12.2 by axis.", "Only the nearest neighbours are listed, so longer bonds may be left out.", "The remaining notes are on the crystal's structure and ground state.", "Without spin–orbit coupling, a narrow gap in r²SCAN+rVV10 of a compound of Sb, Te, Hg or Tl can be too wide as well as too narrow."], "caution": "Some of these results are doubtful; see the notes after them.", "values": {"host_band_gap_eV": 1.38, "stable_charges": [1, 0], "further_charges_may_be_stable": true, "transition_levels": [{"charges": "+1/0", "above_valence_band_eV": null, "below_conduction_band_eV": null}], "formation_energy_with_fermi_level_at_valence_band_top_eV": {"+1": -0.15, "0": null, "-1": 2.94}, "formation_energy_with_fermi_level_in_mid_gap_eV": 0.54, "growth_for_these_energies": {"favours_the_defect": "most", "chemical_potentials_from_elements_at_0_K_eV": {"Mg": -0.72, "Na": -0.48}, "in_equilibrium_with": ["solid KGa₃ from the Materials Project", "solid K₃Sb from the Materials Project", "solid K₉GaSb₄ (structure by analogy)", "solid KMgSb from the Materials Project"]}, "unpaired_electrons": {"+1": 0, "0": 1}}, "structure": {"cell": {"a": 10.103, "c": 10.422}, "sites": [["K", "12k", 0.208, 0.416, 0.5384], ["Na", "6h", 0.1153, 0.2306, 0.25], ["Ga", "2c", "1/3", "2/3", 0.25], ["Sb", "2a", 0, 0, 0], ["Sb", "6h", 0.482, 0.964, 0.25]], "relaxed_in": "r²SCAN+rVV10", "starting_structure": "a calculated one from the Materials Project"}, "ground_state": {"method": "r²SCAN+rVV10", "program": "our DFT code", "energy_above_hull_meV_per_atom": 0, "magnetic_order": "none"}, "notes_on_the_results": {"notes": ["Aligned by the mean electrostatic potential, HSE06's valence-band top lies 0.16 eV below r²SCAN+rVV10's, and its conduction-band bottom 0.11 eV above r²SCAN+rVV10's, whose gap is 1.11 eV with the supercell's settings. These values leave out spin–orbit coupling, which narrows the ground state's gap by 0.07 eV. Unless it is said below, a deep level stays put while those edges move, so its depth changes by that edge's shift.", "It isn't known whether the defect can turn negative.", "At a charge of +1, it has 4 Sb at 3.06 to 3.17 Å, 2 Na at 3.48 Å, 6 K at 3.49 to 3.91 Å and 1 Ga at 3.76 Å, where Na had 4 Sb at 3.30 to 3.38 Å, 6 K at 3.42 to 3.85 Å, 2 Na at 3.49 Å and 1 Ga at 3.82 Å. At a charge of 0 the defect has the localised electron. 27% of its orbital is on one Ga, with 33% in all on three Sb and 7% on one K, up to 5.7 Å away. The Ga's 3 bonds to Sb, of 2.59 Å, lengthen by 0.09 Å. The Ga moves 0.48 Å out of the plane of those three.", "At a charge of −1 it or the atoms near it can rearrange, but the best such structure that was found misses being stable by 0.53 eV where it comes nearest: it has 4 Sb at 3.04 to 3.26 Å, 6 K at 3.36 to 3.95 Å, 1 Ga at 3.64 Å and 2 Na at 3.65 Å, where Na had 4 Sb at 3.30 to 3.38 Å, 6 K at 3.42 to 3.85 Å, 2 Na at 3.49 Å and 1 Ga at 3.82 Å, and one Ga atom has moved 0.8 Å off its site.", "The following capture's numbers are only for information, and aren't settled, since the energy of one of its two charges isn't. At a charge of 0 the defect can capture a hole from the valence-band top, which frees 1.18 eV. The atoms then move, by 4.4 amu^½ Å in mass-weighted distance, and give 0.49 eV to phonons, so the emission peaks at 0.69 eV. Of that relaxation, 0.05 eV is the correction for the cell's size, mostly for the ions' polarisation beyond it. The motion and its forces are only those within the cell. By the forces that set off that motion, the phonons' mean energy is 16 meV, and so the Huang–Rhys factor is 30. That makes the band 0.21 eV wide at half its height in the cold, and 0.38 eV at 300 K. The two states' parabolas cross 0.25 eV up, which is the classical barrier to capture without light. Any error in HSE06's gap passes into these energies.", "At a charge of 0 the electron is loosely trapped. In our tests such ones came out up to 1.1 eV deeper than in HSE06, so that charge's energy and levels aren't settled.", "These numbers aren't settled, and are only for information. With the Fermi level at the valence-band top, the formation energy came out at 1.04 eV at a charge of 0. A localised carrier's energy is from an orbital of the distorted cell without it, and moves with its band edge from r²SCAN to HSE06. Counted from the valence-band top, the runs put the level (+1/0) at 1.18 eV.", "With the Fermi level less than 0.15 eV above the valence-band top its energy is below zero, so it would form until it had pushed the Fermi level back."], "on_the_method": {"known_error": "Twenty donors' levels were 0.15 eV from measured ones on average, but the seven deeper than 0.1 eV were 0.4 off and the worst 1.4; formation energies were 0.5 eV off for Schottky and Frenkel pairs, nearly all in halides, and a like calculation of neutral oxygen vacancies was 0.8 eV off."}}, "run_times": {"this_property": ["Our DFT code, r²SCAN single point (28 atoms, 3×3×3 k-mesh): 24 s on 4 vCPUs (AMD EPYC).", "Our DFT code, r²SCAN single point (28 atoms, 4×4×4 k-mesh): 7 s on 16 vCPUs (AMD EPYC).", "Our DFT code, r²SCAN single point with band energies, 3 runs (28 atoms, 3×3×3 k-mesh): from 12 s (bands at 6 k-points) to 18 s (bands at 18 k-points) on 16 vCPUs (AMD EPYC), summing to 45 s.", "Our DFT code, r²SCAN single point with band energies (28 atoms, 3×3×3 k-mesh, bands at 4 k-points): 36 s on 4 vCPUs (AMD EPYC).", "Our DFT code, HSE06 single point with band energies (28 atoms, 2×2×2 k-mesh, bands at 1 k-point): 2.2 min on 32 vCPUs (AMD EPYC).", "Our DFT code, r²SCAN DFPT Γ-point phonons, permittivity and Born charges with their ground state (28 atoms, 3×3×3 k-mesh, 4×4×4 k-mesh for the density and further k-points of its own for the field's response): 5.2 min on 16 vCPUs (AMD EPYC).", "pydefect, finite-size charge corrections, 16 runs: 2 to 4 s each on 4 vCPUs (AMD EPYC), summing to 41 s.", "Its runs, timed or not, include those on the perfect crystal, and any on an element, but not those behind its hull of competing phases."]}}